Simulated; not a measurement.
{"formula": "PtAuSn4", "space_group": "P4/mmm", "property": "plasma frequency and Fermi velocity", "method": {"name": "r²SCAN", "program": "The DFT code and BoltzTraP2 26.3.1", "known_error": "In our tests on 28 metals, its plasma frequencies missed the measured ones by 13% in the median and were mostly too high, most of all in the magnets Fe and FeSn, at 1.7 and 2.6 times the measured."}, "notes": ["BoltzTraP2 interpolated the bands from 356 irreducible k-points. The sums over the Fermi surface are at 300 K, without spin–orbit coupling. The plasma frequency is Drude's, unscreened. All electrons are taken to have one mean free path λ, which isn't calculated. Correlations that make electrons heavier are left out.", "The remaining notes are on the crystal's structure and ground state.", "r²SCAN puts grey tin, the reference for Sn, about 0.1 eV per atom too far below white tin, the metal (against the real difference in Mehl et al., arXiv:2010.07168). So a metal's formation energy can be about 0.1 eV too high for each Sn atom, as our fit to measured intermetallics also finds, with a wide scatter. That changes its energy above the hull only where elemental Sn is a competing phase."], "values": {"plasma_frequency_eV": 5.85, "rms_fermi_velocity_1e5_m_per_s": 9.01, "resistivity_times_mean_free_path_1e-16_ohm_m2": 13.7, "lowest_plasma_frequency_eV": 5.51, "highest_plasma_frequency_eV": 6.46, "resistivity_times_mean_free_path_along_best_axis_1e-16_ohm_m2": 11.3, "resistivity_times_mean_free_path_along_worst_axis_1e-16_ohm_m2": 15.3}, "structure": {"cell": {"a": 4.651, "c": 6.663}, "sites": [["Pt", "1a", 0, 0, 0], ["Au", "1d", 0.5, 0.5, 0.5], ["Sn", "4i", 0, 0.5, 0.2416]], "relaxed_in": "r²SCAN", "starting_structure": "a calculated one from the Alexandria database"}, "ground_state": {"method": "r²SCAN", "program": "dft", "energy_above_hull_meV_per_atom": 42, "magnetic_order": "none"}, "notes_on_the_results": {"notes": ["The plasma frequency is 5.51 eV in the ab plane and 6.46 along c, with a root mean square of 5.85. On their own k-mesh, these sums have 0.39 states per eV and atom at the Fermi level.", "The resistivity times λ is 15.3 × 10⁻¹⁶ Ω m² in the ab plane and 11.3 along c, with a harmonic mean of 13.7."]}, "run_times": {"this_property": ["r²SCAN single point with band energies, 2 runs (6 atoms, 294 k-points): 12 s (bands at 60 k-points) and 13 s (bands at 144 k-points) on 4 vCPUs (AMD EPYC).", "r²SCAN single point with band energies, 3 runs (6 atoms, 294 k-points): from 7 s (bands at 356 k-points) to 9 s (bands at 320 k-points) on 16 vCPUs (AMD EPYC), summing to 25 s.", "BoltzTraP2, band interpolation and Boltzmann transport, 3 runs (6 atoms, 4 bands): from 11 s (60 irreducible k-points) to 12 s (356 irreducible k-points) on 4 vCPUs (AMD EPYC), summing to 34 s.", "Together these used 11 vCPU-minutes."]}}